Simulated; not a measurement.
{"formula": "FeAu5", "space_group": "P-62m", "property": "relaxed structure and formation energy", "method": {"name": "r²SCAN", "program": "our DFT code", "known_error": "On magnetic metals in our tests, it missed measured formation enthalpies by 0.08 eV per atom and volumes by 2% on average. Its competing phases and elements may have used any of our builds. Put on one zero, their energies agreed within 0.13 meV per atom in nine of ten, but about one magnetic run in fifty ended in another state."}, "notes": ["A learned potential took the relaxation's first steps, and DFT finished it. No distortion of lower symmetry was looked for, except any that an order of spins or orbitals brings, so the crystal may be unstable against one.", "The values with spin–orbit coupling rest on a further run, with no atom moved and the spins started along c. All the others leave it out. In our tests on six compounds, our DFT code and VASP differed by 0.01 eV per atom on average in the coupling's effect on the formation energy.", "The hull is built from a list of measured and predicted phases of these elements, in the same method. Most of those were relaxed by a learned potential and then loosely by DFT, which in a few left the potential's cell as it was.", "In our tests the cohesive energies of 22 transition metals missed by 0.4 eV per atom on average, and a compound carries its elements' errors in proportion.", "The states at the Fermi level are averaged over about 0.1 eV.", "A label such as Au1 counts that element's sites, in the structure's order.", "The formation energy is relative to ferromagnetic bcc Fe and fcc Au.", "Our list of phases has no other structure of this formula, so none was compared.", "r²SCAN puts the magnetic metals Cr, Fe and Co too low in energy beside many of their compounds, so one that has been made can seem unstable, most of all where that element is among its competing phases. In our tests, the formation energies of CoSb, Co₂P, Zr₂Co, HfCo₂, FeGe, FeSi and Cr₃Si lay about 0.1 to 0.2 eV per atom above measured ones, but those of Pt's alloys with Cr or Fe (CrPt₃, FePt, FePt₃ and Fe₃Pt) lay about as far below.", "r²SCAN can give a metal moments that are too large, or that the real one lacks, and can choose the wrong order."], "caution": "Some of these results are doubtful; see the notes after them.", "values": {"formation_energy_eV_per_atom": 0.064, "energy_above_hull_meV_per_atom": 64, "cohesive_energy_eV_per_atom": 3.57, "band_gap_eV": 0.0, "states_at_fermi_level_per_eV_per_atom": 0.38, "unenhanced_sommerfeld_coefficient_mJ_per_K2_per_mol_of_atoms": 0.89, "density_g_per_cm3": 17.07, "volume_Å3_per_atom": 16.87, "magnetic_order": "ferromagnetic", "kind_of_order_is_decided_in_this_method": false, "net_moment_μB_per_formula_unit": 3.33, "formation_energy_with_spin_orbit_eV_per_atom": 0.052, "band_gap_with_spin_orbit_eV": 0.0, "states_at_fermi_level_with_spin_orbit_per_eV_per_atom": 0.38, "dimensions_of_bonding": 3, "is_polar": false, "nearest_neighbours_Å": {"Au–Au": 2.78, "Fe–Au": 2.84}, "neighbours": {"Fe": "12 Au (6 at 2.84 and 6 at 2.89 Å) [anticuboctahedron]", "Au1": "9 Au (3 at 2.84 and 6 at 2.93 Å) and 3 Fe at 2.84 Å [anticuboctahedron]", "Au2": "10 Au (2 at 2.78, 4 at 2.88 and 4 at 2.93 Å) and 2 Fe at 2.89 Å [anticuboctahedron]"}, "lowest_mixture_of_other_formulas": [{"formula": "Au", "share_of_atoms": 0.833}, {"formula": "Fe", "share_of_atoms": 0.167}], "energy_above_that_mixture_meV_per_atom": 64}, "structure": {"cell": {"a": 4.927, "c": 4.816}, "sites": [["Fe", "1a", 0, 0, 0], ["Au", "2c", "1/3", "2/3", 0], ["Au", "3g", 0.326, 0, 0.5]], "relaxed_in": "r²SCAN", "before_relaxation": {"source": "a calculated one from the Alexandria database", "space_group": "P-62m", "cell": {"a": 4.988, "c": 4.822}, "sites": [["Fe", "1a", 0, 0, 0], ["Au", "2c", "1/3", "2/3", 0], ["Au", "3g", 0.3243, 0, 0.5]]}}, "notes_on_the_results": {"notes": ["The magnetic order is undecided, since the lowest states are too close to rank with confidence."]}, "run_times": {"relaxation_and_ground_state": ["The learned potential PET-OMat, first guess at the structure, which DFT may not use (6 atoms): 7 s on 4 vCPUs (AMD EPYC).", "Our DFT code, r²SCAN single point, 5 runs: from 14 s (6 atoms, 8×8×8 k-mesh, light settings) to 54 s (6 atoms, 10×10×10 k-mesh, spin-polarised) on 4 vCPUs (Intel Xeon), summing to 2.5 min.", "Our DFT code, r²SCAN single point, 4 runs (spin-polarised): from 19 s (12 atoms, 256 k-points, light settings) to 87 s (24 atoms, 128 k-points, light settings) on 16 vCPUs (Intel Xeon), summing to 2.7 min.", "Our DFT code, r²SCAN relaxation, 2 runs (spin-polarised): 12 s (6 atoms, 8×8×8 k-mesh, 5 steps) and 29 s (12 atoms, 256 k-points, 4 steps) on 16 vCPUs (Intel Xeon).", "Our DFT code, r²SCAN single point with band energies (6 atoms, 10×10×10 k-mesh, bands at 188 k-points, spin-polarised): 28 s on 16 vCPUs (Intel Xeon).", "Our DFT code, r²SCAN single point with density of states (6 atoms, 6×6×6 k-mesh, 12×12×12 k-mesh for the density of states, spin-polarised): 47 s on 4 vCPUs (Intel Xeon).", "Our DFT code, r²SCAN+SOC single point with density of states (6 atoms, 6×6×6 k-mesh, 12×12×12 k-mesh for the density of states): 43 s on 16 vCPUs (Intel Xeon).", "Together these used 87 vCPU-minutes."]}}